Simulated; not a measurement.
{"formula": "RbIn3S5", "space_group": "P2/m", "property": "surface energy and band edges", "of": {"face": "(0 0 1)", "terminations": ["S, with In at 0.60 Å and S at 1.20 Å beneath it as cut", "Rb, with S at 0.76 Å beneath it as cut"]}, "method": {"name": "r²SCAN+rVV10 on a slab", "program": "dft"}, "notes": ["The cut breaks 12.8 Rb–S (3.42 to 3.66 Å) and 4.3 In–S (2.54 to 2.63 Å) bonds per nm², for the two new faces together.", "The slab's two sides differ, so its energy and stress are their means, and any pair of numbers is in the order of the terminations.", "The slab is bare and stoichiometric. A learned potential (PET-OMat) chose its cut.", "The remaining notes are on the crystal's structure and ground state.", "The gap in r²SCAN+rVV10 is typically 20 to 30% too narrow, by our tests."], "caution": "Some of these results are doubtful; see the notes after them.", "values": {"mean_surface_energy_J_per_m2": null, "ionisation_energy_eV": null, "electron_affinity_eV": null}, "structure": {"cell": {"a": 12.337, "b": 3.786, "c": 15.347, "beta": 112.49}, "sites": [["Rb", "1a", 0, 0, 0], ["Rb", "2n", 0.3628, 0.5, 0.5733], ["In", "1f", 0, 0.5, 0.5], ["In", "2m", 0.0202, 0, 0.7145], ["In", "2m", 0.3821, 0, 0.0697], ["In", "2n", 0.2778, 0.5, 0.273], ["In", "2n", 0.3251, 0.5, 0.8337], ["S", "1e", 0.5, 0.5, 0], ["S", "2m", 0.1188, 0, 0.4578], ["S", "2m", 0.2289, 0, 0.897], ["S", "2m", 0.3767, 0, 0.3735], ["S", "2m", 0.434, 0, 0.7812], ["S", "2n", 0.0586, 0.5, 0.2107], ["S", "2n", 0.1439, 0.5, 0.6782], ["S", "2n", 0.2667, 0.5, 0.1069]], "relaxed_in": "r²SCAN+rVV10", "starting_structure": "a calculated one from the Materials Project", "slab": {"atoms": 54, "thickness_A": 28.4, "surface_cell": {"a": 3.79, "b": 12.34, "gamma": 90.0}}}, "ground_state": {"method": "r²SCAN+rVV10", "program": "dft", "energy_above_hull_meV_per_atom": 0, "magnetic_order": "none"}, "notes_on_the_results": {"notes": ["As cut, the slab has an electric field inside, from a polar cut or from charge that passes between its sides, and it wasn't relaxed. Another termination of this face needn't have one. Such a field tilts a slab's levels, and makes its energy depend on its thickness. So its figures are unreliable, and none is given as a value."], "on_the_method": {"known_error": "None applies, since it gives no value."}}, "run_times": {"this_property": ["The learned potential PET-OMat, first guess at the structure, which DFT may not use (27 atoms): 22 s on 4 vCPUs (AMD EPYC).", "The learned potential PET-OMat, screening and relaxations of candidate slabs, 4 runs: from 2.2 min (at most 128 atoms, 1 face) to 8.1 min (at most 128 atoms, 14 faces) on 16 vCPUs, summing to 19 min.", "r²SCAN+rVV10 relaxation in a fixed cell, 7 runs (cell with vacuum): from 46 s (54 atoms, 6 k-points, 6 steps) to 3.1 min (108 atoms, 6 k-points, 6 steps) on 16 vCPUs (Intel Xeon), summing to 14 min.", "r²SCAN+rVV10 single point, 18 runs: from 13 s (54 atoms, 12 k-points) to 3.3 min (54 atoms, 75 k-points, cell with vacuum) on 16 vCPUs (Intel Xeon), summing to 18 min.", "r²SCAN+rVV10 single point with band energies, 4 runs: from 13 s (27 atoms, 18 k-points, bands at 1 k-point) to 5.7 min (108 atoms, 6 k-points, bands at 14 k-points, cell with vacuum) on 16 vCPUs (Intel Xeon), summing to 14 min.", "HSE06 single point with band energies (27 atoms, 18 k-points, bands at 2 k-points): 42 s on 32 vCPUs (Intel Xeon).", "HSE06 single point, 3 runs (2 k-points, cell with vacuum): from 92 s (54 atoms) to 7.4 min (108 atoms) on 16 vCPUs (Intel Xeon), summing to 12 min.", "Together these used 21 vCPU-hours.", "These runs were for 5 cuts of its faces together."]}}